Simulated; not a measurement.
{"material": "amorphous Fe₆₂B₂₆Ti₁₂", "nominal_atomic_percent": {"B": 26.0, "Fe": 62.0, "Ti": 12.0}, "how_its_cells_were_made": "The learned potential PET-OMat-S 1.0 cooled 4 melts of about 100 atoms (starting temperature 2700 to 3100 K) at 73 to 85 K/ps, with its pressure corrected to DFT's, to 45% of their starting temperature, and then to 300 K in a few ps. VASP, in r²SCAN at one k-point, with collinear spin from a ferromagnetic start, then relaxed each glass's atoms and volume at 0 K. So fast a quench leaves more disorder than a real glass has, and the composition may really crystallise or unmix.", "cell": "Number 1 of 4. One cell's values scatter about the glass's.", "atoms_in_the_cell": {"B": 26, "Fe": 62, "Ti": 12}, "structure": {"method": "A learned potential's quench, relaxed in r²SCAN by VASP.", "cubic_cell_side_angstrom": 10.191, "positions_angstrom": {"B": [[3.7, 5.01, 1.53], [7.55, 0.7, 0.54], [5.68, 7.06, 3.18], [6.62, 6.24, 0.3], [0.72, 1.88, 2.04], [8.22, 2.26, 5.5], [7.93, 4.63, 2.59], [7.57, 8.95, 5.18], [5.95, 8.77, 5.64], [3.19, 5.6, 9.0], [9.73, 0.07, 7.34], [2.03, 3.67, 4.43], [0.88, 6.85, 6.02], [2.72, 4.11, 5.97], [5.53, 3.32, 3.59], [2.68, 1.95, 9.1], [1.84, 8.15, 2.24], [4.78, 8.39, 9.47], [1.28, 6.44, 2.86], [8.49, 7.66, 7.93], [6.61, 1.68, 9.61], [6.89, 7.51, 4.37], [1.79, 2.52, 5.71], [6.32, 4.85, 6.86], [10.07, 4.4, 0.26], [9.82, 1.38, 8.69]], "Fe": [[7.13, 6.92, 6.41], [4.67, 2.07, 9.76], [7.9, 4.69, 0.46], [8.9, 9.51, 9.12], [0.62, 4.48, 6.02], [0.83, 2.56, 10.08], [1.02, 8.93, 0.29], [1.26, 8.04, 4.26], [4.88, 8.99, 7.38], [8.31, 4.19, 6.25], [7.92, 0.77, 2.77], [3.65, 10.15, 9.17], [5.39, 0.34, 1.28], [8.51, 2.35, 9.96], [3.41, 8.7, 0.93], [9.27, 3.1, 1.89], [6.03, 9.18, 3.38], [8.72, 8.63, 3.63], [4.95, 1.34, 3.4], [6.19, 3.03, 5.84], [0.6, 10.04, 2.9], [7.66, 6.73, 2.32], [2.52, 8.24, 6.38], [3.88, 4.46, 3.72], [2.46, 5.88, 7.09], [4.2, 3.01, 1.79], [7.49, 5.64, 8.45], [2.83, 7.81, 8.85], [5.25, 4.51, 10.01], [1.08, 5.17, 8.86], [9.8, 0.65, 0.75], [6.78, 7.76, 9.12], [6.26, 9.92, 9.34], [8.0, 9.01, 1.2], [5.79, 7.98, 1.26], [9.58, 6.08, 7.23], [7.38, 9.32, 7.17], [3.29, 9.46, 3.21], [0.6, 8.04, 8.05], [3.56, 6.82, 2.69], [5.73, 5.23, 2.06], [5.37, 1.26, 7.51], [4.36, 6.55, 0.2], [6.54, 0.7, 5.3], [6.68, 3.43, 8.51], [1.69, 3.15, 7.78], [1.33, 0.28, 8.65], [7.56, 2.97, 3.78], [2.84, 3.84, 10.12], [4.18, 10.06, 5.32], [2.38, 1.68, 3.59], [8.98, 0.37, 5.28], [3.98, 2.48, 5.32], [9.38, 3.84, 8.42], [3.01, 1.16, 7.08], [9.76, 5.43, 2.0], [9.53, 8.35, 6.03], [10.06, 7.72, 2.07], [10.16, 2.03, 6.66], [2.17, 5.83, 4.66], [4.49, 7.41, 4.96], [4.51, 5.18, 5.85]], "Ti": [[1.27, 0.15, 5.47], [4.91, 6.53, 7.84], [9.47, 6.05, 4.36], [1.85, 6.38, 0.63], [1.65, 4.04, 2.21], [6.55, 5.27, 4.46], [4.22, 3.66, 7.8], [10.14, 2.55, 4.18], [9.23, 6.8, 9.99], [2.63, 1.06, 1.1], [6.61, 2.77, 1.48], [7.85, 1.51, 7.58]]}}, "density": {"method": "The volume that VASP's r²SCAN gave after the learned potential's quench.", "known_error": "Against 31 measured amorphous metals it was 3% high on average, and its root-mean-square error in a change was 9%.", "g_per_cm3": 6.77}}